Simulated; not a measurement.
{"formula": "Co3SnB", "space_group": "Pm-3m", "property": "optical response and colour of a metal", "method": {"name": "r²SCAN", "program": "dft", "known_error": "In our tests on 21 metals, its reflectance near 633 nm missed the measured one by 4 percentage points in the median, but by 19 to 28 in copper, TiN and AuAl₂, and in an earlier test by 38 in VN."}, "notes": ["The spectrum is that of independent particles, without local fields or spin–orbit coupling. The free electrons' damping isn't calculated, but taken as 0.1 eV. The transitions between bands are smeared by 0.1 eV, and their lifetimes, which would smooth peaks and dips, are left out.", "A reflectance is a flat surface's at normal incidence, and the colour is that of its mirror reflection in daylight. They and ε are means over polarisations. The film is free-standing and has that mean ε, and the sunlight is AM1.5G. The sphere is far smaller than the wavelength, and a value for a range is a mean over photon energy.", "These are the figures of the magnetic order that is given, and can change much with that order. The plasma energy and colour can be far off if the moments are false.", "The lowest plasmon is taken as the first energy at which ε₁ rises through zero with an ε₂ under 2, or under 5 if that zero is sharp. The strongest peak of energy loss can lie far higher. Over 8 eV ε₁ often grazes zero, so the plasmon can be many eV wide, and another zero could have counted. Its energy hasn't been tested against measurement.", "The remaining notes are on the crystal's structure and ground state.", "r²SCAN puts the magnetic metals Cr, Fe and Co too low in energy beside many of their compounds, so one that has been made can seem unstable, most of all where that element is among its competing phases. r²SCAN puts grey tin, the reference for Sn, about 0.1 eV per atom too far below white tin, the metal (against the real difference in Mehl et al., arXiv:2010.07168). So a metal's formation energy can be about 0.1 eV too high for each Sn atom, as our fit to measured intermetallics also finds, with a wide scatter. That changes its energy above the hull only where elemental Sn is a competing phase.", "r²SCAN can give a metal moments that are too large, or that the real one lacks, and can choose the wrong order."], "structure": {"cell": {"a": 3.857}, "sites": [["Co", "3c", 0, 0.5, 0.5], ["Sn", "1a", 0, 0, 0], ["B", "1b", 0.5, 0.5, 0.5]], "relaxed_in": "r²SCAN", "starting_structure": "a calculated one from the Alexandria database"}, "values": {"unscreened_plasma_energy_of_free_electrons_eV": 4.3, "lowest_plasmon_eV": 16.31, "interband_onset_eV": null, "reflectance_percent": {"450 nm": 40, "550 nm": 51, "633 nm": 51, "650 nm": 53}, "permittivity_at_633_nm": {"ε1": 0.75, "ε2": 17}, "interband_ε2": {"0.5 eV": 21, "0.75 eV": 19, "1 eV": 11, "1.25 eV": 15, "1.5 eV": 19, "2 eV": 17, "3 eV": 6.6, "5 eV": 16}, "colour_CIELAB": {"L*": 77, "a*": -5, "b*": 10, "C*": 12}, "sunlight_absorbed_by_an_opaque_piece_percent": 49, "daylight_through_a_10_nm_film_percent": 27, "absorption_of_a_small_sphere_in_water_um2_per_um3": {"400 to 700 nm": 20, "700 to 1350 nm": 5.4}, "mean_interband_ε2_from_800_to_2500_nm": 16}, "ground_state": {"method": "r²SCAN", "program": "dft", "energy_above_hull_meV_per_atom": 136, "magnetic_order": "ferromagnetic"}, "notes_on_the_results": {"notes": ["The mean ε₁ first rises through zero at 0.99 eV, but with an ε₂ of 13 that is too damped to count as a plasmon. The lowest zero that is sharp, or has little loss, is the plasmon at 16.31 eV.", "Up to 8 eV, the mean ε₂ of the transitions between bands has local peaks of 32 at 1.7 eV and 18 at 5.2 eV. It is already over 1 at 0.3 eV, the lowest energy that is looked at, so no onset is given. A clear window, in which it stays under 1 just above the plasmon, is looked for only where the plasmon lies under 5 eV.", "Between 0.5 and 5 eV, a small sphere of it in water absorbs with its most prominent peak at 2.77 eV, where its cross-section for each volume is 33 μm² per μm³ and ε is −0.49 + 7.7i. The sphere's plasmon needs ε₁ near −3.5 and a small ε₂."]}, "run_times": {"this_property": ["r²SCAN single point with independent-particle optics (5 atoms, 1,458 k-points, 35 empty bands, spin-polarised): 2.8 min on 4 vCPUs (AMD EPYC)."]}}